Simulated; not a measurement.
{"formula": "Hf2AlSi", "space_group": "Amm2", "property": "orbital make-up of the electronic states", "method": {"name": "r²SCAN, with Löwdin's projections of the states", "program": "our DFT code", "known_error": "In our tests on 61 crystals, our DFT code and VASP agreed within 0.05 eV on a centre and 1 point on a share nine times in ten, but another choice of orbitals often changes a share by 10 to 60% of itself, and typically moves a centre by 0.1 eV, or by 0.3 for an early metal's d and 0.7 for a metal's p."}, "notes": ["Our DFT code projects the states on free atoms' orbitals, made orthogonal by Löwdin's method, and our own script averages over energy, so counts and shares are approximate.", "A shell's centre is the mean energy of the middle 80% of its filled states, over all its element's atoms, and its marks are the means around their 10% and 90% points. Its count includes its share of the bonds, so a formally empty shell has one too.", "Energies are from the Fermi level, and states are counted down to −17 eV. A shell may have gaps between its marks, so its centre is a mean and needn't be a level. Weight in a distant band can pull a mark far out, and the centre too.", "Densities of states are of both spins, and are converged to about 5%, except beside narrow peaks and in dips. Those at the Fermi level are averaged over about 0.1 eV, so beside a steep edge they take in its tail.", "The rest of the states lies in shells that aren't named, such as most elements' outer s, or in no orbital, as between the atoms. Most metals' empty p shells aren't projected on, so their neighbours' counts and shares take in part of that weight.", "These states are calculated without spin–orbit coupling, which would split Hf 5d."], "values": {"filled_shells": {"Hf 5d": {"electrons_per_atom": 3.2, "centre_eV": -2.0, "lower_mark_eV": -5.8, "upper_mark_eV": -0.4}, "Al 3p": {"electrons_per_atom": 2.3, "centre_eV": -3.16, "lower_mark_eV": -8.2, "upper_mark_eV": -0.9}, "Si 3p": {"electrons_per_atom": 3.0, "centre_eV": -3.41, "lower_mark_eV": -6.2, "upper_mark_eV": -1.6}}, "states_at_the_fermi_level_per_eV_per_atom": 0.47, "mean_states_per_eV_per_atom_in_ranges_from_the_fermi_level": {"−1.5 to 0 eV": 0.64, "−0.3 to 0 eV": 0.51, "0 to 0.3 eV": 0.43, "0 to 1.5 eV": 0.35}, "shares_at_the_fermi_level_percent": {"Hf 5d": 83, "Al 3p": 7, "Si 3p": 4, "the rest": 6}, "states_at_the_fermi_level_per_eV_per_atom_of_its_element": {"Hf 5d": 0.77, "Al 3p": 0.14, "Si 3p": 0.074}}, "structure": {"cell": {"a": 3.81, "b": 3.746, "c": 10.069}, "sites": [["Hf", "2a", 0, 0, 0], ["Hf", "2b", 0.5, 0, 0.2956], ["Al", "2a", 0, 0, 0.7249], ["Si", "2b", 0.5, 0, 0.5694]], "relaxed_in": "r²SCAN", "starting_structure": "a calculated one from the Materials Project"}, "ground_state": {"method": "r²SCAN", "program": "our DFT code", "energy_above_hull_meV_per_atom": 51, "magnetic_order": "none"}, "notes_on_the_results": {"notes": ["Within 1.5 eV of the Fermi level the density of states, per eV and atom and averaged over about 0.1 eV, is highest (0.80) at −1.05 eV. Within 1.5 eV of the Fermi level it is lowest (0.20) at +0.65 eV."]}, "run_times": {"this_property": ["Our DFT code, r²SCAN single point with density of states (4 atoms, 900 k-points, 6,137-point k-mesh for the density of states): 23 s on 16 vCPUs (AMD EPYC)."]}}